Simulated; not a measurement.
{"formula": "AgPdTe", "space_group": "F-43m", "property": "orbital make-up of the electronic states", "method": {"name": "r²SCAN, with Löwdin's projections of the states", "program": "our DFT code", "known_error": "In our tests on 61 crystals, our DFT code and VASP agreed within 0.05 eV on a centre and 1 point on a share nine times in ten, but another choice of orbitals often changes a share by 10 to 60% of itself, and typically moves a centre by 0.1 eV, or by 0.3 for an early metal's d and 0.7 for a metal's p."}, "notes": ["Our DFT code projects the states on free atoms' orbitals, made orthogonal by Löwdin's method, and our own script averages over energy, so counts and shares are approximate.", "A shell's centre is the mean energy of the middle 80% of its filled states, over all its element's atoms, and its marks are the means around their 10% and 90% points. Its count includes its share of the bonds, so a formally empty shell has one too.", "Energies are from the Fermi level, and states are counted down to −12 eV, or −17 for Te 5s and Te 5p. A shell may have gaps between its marks, so its centre is a mean and needn't be a level. Weight in a distant band can pull a mark far out, and the centre too.", "Densities of states are of both spins, and are converged to about 5%, except beside narrow peaks and in dips. Those at the Fermi level are averaged over about 0.1 eV, so beside a steep edge they take in its tail.", "The rest of the states lies in shells that aren't named, such as most elements' outer s, or in no orbital, as between the atoms. Most metals' empty p shells aren't projected on, so their neighbours' counts and shares take in part of that weight.", "These states are calculated without spin–orbit coupling, which would split Te 5p."], "structure": {"cell": {"a": 6.37}, "sites": [["Ag", "4a", 0, 0, 0], ["Pd", "4c", 0.25, 0.25, 0.25], ["Te", "4b", 0.5, 0.5, 0.5]], "relaxed_in": "r²SCAN", "starting_structure": "a calculated one from the Alexandria database"}, "values": {"filled_shells": {"Ag 4d": {"electrons_per_atom": 9.9, "centre_eV": -4.26, "lower_mark_eV": -5.3, "upper_mark_eV": -2.5}, "Pd 4d": {"electrons_per_atom": 9.4, "centre_eV": -2.86, "lower_mark_eV": -5.0, "upper_mark_eV": -1.1}, "Te 5s": {"electrons_per_atom": 1.8, "centre_eV": -11.88, "lower_mark_eV": -12.4, "upper_mark_eV": -6.3}, "Te 5p": {"electrons_per_atom": 4.3, "centre_eV": -3.7, "lower_mark_eV": -5.8, "upper_mark_eV": -0.6}}, "states_at_the_fermi_level_per_eV_per_atom": 0.47, "mean_states_per_eV_per_atom_in_ranges_from_the_fermi_level": {"−1.5 to 0 eV": 0.68, "−0.3 to 0 eV": 0.51, "0 to 0.3 eV": 0.48, "0 to 1.5 eV": 0.23}, "shares_at_the_fermi_level_percent": {"Te 5p": 53, "Pd 4d": 31, "Ag 4d": 8, "Te 5s": 1, "the rest": 8}, "states_at_the_fermi_level_per_eV_per_atom_of_its_element": {"Ag 4d": 0.11, "Pd 4d": 0.44, "Te 5s": 0.012, "Te 5p": 0.75}}, "ground_state": {"method": "r²SCAN", "program": "our DFT code", "energy_above_hull_meV_per_atom": 69, "magnetic_order": "none"}, "notes_on_the_results": {"notes": ["Within 1.5 eV of the Fermi level the density of states, per eV and atom and averaged over about 0.1 eV, is highest (0.86) at the lower end of that range. Within 1.5 eV of the Fermi level it is lowest (0.015) at +1.15 eV."]}, "run_times": {"this_property": ["Our DFT code, r²SCAN single point with density of states (3 atoms, 10×10×10 k-mesh, 18×18×18 k-mesh for the density of states): 22 s on 4 vCPUs (Intel Xeon)."]}}